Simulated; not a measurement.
{"formula": "RbBaTaS4", "space_group": "Pnma", "property": "lattice thermal conductivity", "of": {"temperature_K": 300}, "method": {"name": "harmonic phonons by finite displacements in r²SCAN+rVV10", "program": "Our DFT code for the forces and phonopy 4.13 for the interpolation, with our own scripts for the force constants and sums", "known_error": "In our tests of r²SCAN, 11 of 136 crystals with a measured structure had an imaginary mode, and in 7 crystals whose lowest mode was at 20i to 73i cm⁻¹, VASP's lay within 9 cm⁻¹ of it."}, "notes": ["The values leave out spin–orbit coupling.", "The remaining notes are on the crystal's structure and ground state.", "The gap in r²SCAN+rVV10 is typically 20 to 30% too narrow, by our tests."], "values": {"conductivity_W_per_m_K": null}, "structure": {"cell": {"a": 9.342, "b": 7.019, "c": 12.456}, "sites": [["Rb", "4c", 0.1358, 0.25, 0.0897], ["Ba", "4c", 0.4792, 0.25, 0.8245], ["Ta", "4c", 0.2306, 0.25, 0.4211], ["S", "4c", 0.3065, 0.25, 0.5941], ["S", "4c", 0.4878, 0.25, 0.0863], ["S", "8d", 0.1826, 0.0099, 0.8375]], "relaxed_in": "r²SCAN+rVV10", "starting_structure": "a calculated one from the Materials Project"}, "ground_state": {"method": "r²SCAN+rVV10", "program": "our DFT code", "energy_above_hull_meV_per_atom": 0, "magnetic_order": "none"}, "notes_on_the_results": {"notes": ["No conductivity was calculated, since the Boltzmann equation needs every phonon to be real.", "There are imaginary modes at 3 of the 8 wavevectors that were calculated. The lowest calculated mode is 18i cm⁻¹ at Γ. It has 54% of its kinetic energy on S, 32% on Ba and 12% on Ta, and moves the atoms mostly along b. S moves furthest. So the crystal would probably distort at 0 K, unless zero-point motion prevents it. Heat can make such a structure stable, which harmonic phonons can't show."]}, "run_times": {"this_property": ["Our DFT code, r²SCAN+rVV10 single point, 110 runs: from 16 s (28 atoms, 32 k-points) to 57 s (56 atoms, 16 k-points) on 16 vCPUs (AMD EPYC), summing to 67 min.", "Our DFT code, r²SCAN DFPT permittivity and Born charges with their ground state (28 atoms, 24 k-points, further k-points of its own for the field's response): 53 s on 16 vCPUs (AMD EPYC).", "phonopy, phonon spectrum and thermal properties from given force constants (28 atoms): 6 s on 4 vCPUs (AMD EPYC).", "phonopy, phonon density of states from given force constants (28 atoms): 3 s on 4 vCPUs (AMD EPYC).", "Together these used 18 vCPU-hours."]}}